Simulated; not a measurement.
{"formula": "Sn2P2S6", "space_group": "Pc", "property": "relaxed structure and ground state", "method": {"name": "PBE", "program": "dft", "in_general": "The crystal is relaxed with density functional theory in a plane-wave PAW code, using PBE, a GGA functional, with spin. DFT starts from a learned potential's guess (PET-MAD or PET-OMat) where that lies near the starting structure, and from the starting structure too where the guess goes far. A few collinear magnetic orders are tried wherever a moment survives, and the relaxation keeps the starting symmetry unless such an order lowers it. All this is at 0 K, for perfectly ordered crystals, without zero-point energy, spin–orbit coupling, a Hubbard U or long-range dispersion forces."}, "notes": ["Its formula, as written here, counts as 2 formula units."], "structure": {"cell": {"a": 6.667, "b": 7.701, "c": 11.91, "beta": 123.91}, "sites": [["Sn", "2a", 0, 0.1003, 0], ["Sn", "2a", 0.4532, 0.3678, 0.5096], ["P", "2a", 0.0705, 0.3644, 0.6376], ["P", "2a", 0.3241, 0.1492, 0.7687], ["S", "2a", 0.1032, 0.0476, 0.252], ["S", "2a", 0.2964, 0.4492, 0.1446], ["S", "2a", 0.4773, 0.0732, 0.6665], ["S", "2a", 0.5549, 0.239, 0.9589], ["S", "2a", 0.8445, 0.2506, 0.4531], ["S", "2a", 0.8983, 0.4532, 0.724]], "relaxed_in": "PBE", "starting_structure": "a measured one from the Crystallography Open Database", "before_relaxation": {"space_group": "Pc", "cell": {"a": 6.513, "b": 7.488, "c": 11.31, "beta": 124}, "sites": [["Sn", "2a", 0, 0.1144, 0], ["Sn", "2a", 0.4363, 0.3755, 0.5009], ["P", "2a", 0.0682, 0.3608, 0.6566], ["P", "2a", 0.322, 0.1447, 0.7904], ["S", "2a", 0.0979, 0.052, 0.278], ["S", "2a", 0.2975, 0.4483, 0.1672], ["S", "2a", 0.4813, 0.0633, 0.6877], ["S", "2a", 0.5606, 0.2437, 0.9879], ["S", "2a", 0.8361, 0.2511, 0.4628], ["S", "2a", 0.8992, 0.4462, 0.7518]]}}, "values": {"volume_Å3_per_atom": 25.38, "density_g_per_cm3": 3.22, "formation_energy_eV_per_atom": -0.364, "band_gap_eV": 2.14, "least_direct_gap_eV": 2.23, "magnetic_order": "none"}, "measured": ["Measured at an unlisted temperature: a = 6.513 Å, b = 7.488 Å, c = 11.310 Å and β = 124.00° (Zeitschrift für Naturforschung B 29, 312, 1974; COD 7222638). The relaxed volume is 11.0% larger. In the measured cell, the relaxed fractional coordinates put every atom within 0.26 Å of its measured place."], "notes_on_the_results": {"notes": ["Relaxed Sn₂P₂S₆ (its formula unit is taken as SnPS₃): space group Pc, 20 atoms in the primitive cell, 25.38 Å³ per atom, 3.22 g/cm³", "Neighbours: Sn1 and Sn2 have 5 S at 2.70 to 3.23 Å [2 more S at 3.54 to 3.62 Å]. P1 and P2 have 3 S at 2.02 to 2.06 Å and 1 P at 2.26 Å. S1 and S6 have 1 P at 2.04 Å and 1 Sn at 2.70 to 2.71 Å (P–S–Sn 87 to 94°). S2 has 1 P at 2.05 Å and 2 Sn at 2.75 and 3.21 Å. S3, S4 and S5 have 1 P at 2.02 to 2.06 Å and 2 Sn at 2.84 to 3.23 Å. The shortest Sn–P distance is 3.30 Å.", "The strongest bonds, judged by their lengths, form layers, and the shortest contact between those is Sn–S at 3.21 Å.", "DFT ends in this structure both from the starting structure and from a learned potential's guess.", "Formation energy: −0.364 eV per atom, from grey Sn (space group Fd-3m), black P (space group Cmce; measured enthalpies usually start from red P or else from white P, which lies higher) and orthorhombic S₈ (space group Fddd).", "Magnetism: no moments survive from a start with parallel spins.", "Band gap (PBE): 2.14 eV, indirect, from a point near k = (0.17, 0.34, −0.21) to a point near k = (0.5, 0.23, 0). The least direct gap is 2.23 eV, at a point near k = (0.47, 0, −0.86). Here k is in the reciprocal axes of the conventional cell."]}, "run_times": {"this_calculation": ["PBE single point, 2 runs (20 atoms, 24 k-points, spin-polarised): 24 to 27 s each on 4 vCPUs (Intel Xeon).", "PBE relaxation, 2 runs (20 atoms): 17 s (24 k-points, 10 steps) and 18 s (72 k-points, 2 steps) on 16 vCPUs.", "PBE relaxation (20 atoms, 18 k-points, 8 steps): 28 s on 4 vCPUs (Intel Xeon).", "PBE single point with band energies, 3 runs (20 atoms, 24 k-points): from 11 s (bands at 54 k-points) to 12 s (bands at 68 k-points) on 16 vCPUs (AMD EPYC), summing to 35 s.", "PBE single point with band energies, 2 runs (20 atoms, 24 k-points, bands at 17 k-points): 21 s each on 4 vCPUs (Intel Xeon).", "Together these used 27 vCPU-minutes."]}}